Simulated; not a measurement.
{"formula": "NaAlSeS", "space_group": "I2_12_12_1", "property": "refractive index and optical absorption", "method": {"name": "r²SCAN by independent particles, moved to HSE06's gap, without excitons, local fields, phonons or spin–orbit coupling", "program": "dft", "known_error": "In our tests on 54 crystals with direct gaps over 1.2 eV, it missed the refractive index measured below the gap by 3% on average, while Abbe numbers were about a quarter too high, and absorption near the edge was often only half the measured."}, "notes": ["The remaining notes are on the crystal's structure and ground state.", "The gap in r²SCAN is typically 20 to 30% too narrow, by our tests."], "caution": "The crystal's structure or ground state is in some doubt; see the notes after the results.", "structure": {"cell": {"a": 6.351, "b": 6.513, "c": 9.37}, "sites": [["Na", "4c", 0, 0.25, 0.1026], ["Al", "4c", 0, 0.25, 0.6189], ["Se", "4a", 0.695, 0, 0.25], ["S", "4b", 0.25, 0.928, 0]], "relaxed_in": "r²SCAN", "starting_structure": "a calculated one from the Open Quantum Materials Database"}, "values": {"refractive_index_at_long_wavelengths": 2.05, "electronic_permittivity": 4.22, "refractive_index_at_589_nm": 2.13, "refractive_index_at_589_nm_by_polarisation": {"along a": 2.13, "along b": 2.15, "along c": 2.11}, "birefringence_at_long_wavelengths": 0.036, "birefringence_at_589_nm": 0.034, "abbe_number": 20, "onset_of_direct_absorption_at_1_per_μm_eV": 4.29, "onset_above_band_gap_eV": 0.12, "onset_of_direct_absorption_at_10_per_μm_eV": 5.09, "direct_absorption_at_589_nm_per_μm": 0, "efficiency_of_an_ideal_solar_cell_0.5_μm_thick_by_direct_absorption_percent": 0.0}, "ground_state": {"method": "r²SCAN", "program": "dft", "energy_above_hull_meV_per_atom": 7, "magnetic_order": "none"}, "notes_on_the_results": {"notes": ["Every transition is moved up by 0.36 eV, which makes the least direct gap 4.17 eV, as in HSE06. That is also its band gap.", "The transition across r²SCAN's least direct gap, at Γ, is allowed: its Kane energy 2|p|²/m is 3.70 eV, as a mean over polarisations (0.00 along a, 0.00 along b and 11 along c).", "Some polarisation reaches 1 per μm at 4.19 eV, and at 4.57 eV all of them do, a spread of 0.38 eV. By axis, it is first reached at 4.52 eV along a, 4.57 eV along b and 4.19 eV along c.", "Up to 11 eV, the mean ε₂, smoothed by 0.1 eV, has a peak of 8.6 at 6.5 eV.", "The onsets share the error of HSE06's gap. In our tests on crystals other than halides to which it gave 4 to 6 eV, HSE06 missed 14 measured band gaps by 0.4 eV on average, nearly always too narrow, and 28 edges of absorption by as much, either way.", "The remaining notes are on the crystal's structure and ground state.", "The crystal lies 7 meV per atom above another structure of this formula, one from our own calculations in space group Pnma."]}, "run_times": {"this_property": ["HSE06 single point with band energies (8 atoms, 3×3×3 k-mesh, bands at 7 k-points): 13 s on 16 vCPUs (Intel Xeon).", "r²SCAN single point with independent-particle optics (8 atoms, 108 k-points, 54-point k-mesh for the optics, 71 bands, k·p interpolation between the k-points): 44 s on 4 vCPUs (Intel Xeon).", "r²SCAN single point with independent-particle optics (8 atoms, 108 k-points, 1 k-point for the optics, 19 empty bands): 17 s on 4 vCPUs (Intel Xeon).", "Together these used 7.5 vCPU-minutes."]}}